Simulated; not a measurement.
{"formula": "C12H19BiCl2N2", "space_group": "P-1", "property": "orbital make-up of the electronic states", "method": {"name": "r²SCAN+rVV10, with Löwdin's projections of the states", "program": "our DFT code", "known_error": "In our tests on 61 crystals, our DFT code and VASP agreed within 0.05 eV on a centre and 1 point on a share nine times in ten, but another choice of orbitals often changes a share by 10 to 60% of itself, and typically moves a centre by 0.1 eV, or by 0.3 for an early metal's d and 0.7 for a metal's p."}, "notes": ["Our DFT code projects the states on free atoms' orbitals, made orthogonal by Löwdin's method, and our own script averages over energy, so counts and shares are approximate.", "A shell's centre is the mean energy of the middle 80% of its filled states, over all its element's atoms, and its marks are the means around their 10% and 90% points. Its count includes its share of the bonds, so a formally empty shell has one too.", "What a shell has below the lowest energy that is counted, as in the 2s bands of N, O and F, is left out, so its count can be short.", "Energies are from the valence-band top, and states are counted down to −12 eV, or −17 for Bi 6s. A shell may have gaps between its marks, so its centre is a mean and needn't be a level. Weight in a distant band can pull a mark far out, and the centre too.", "The shares of the highest filled and the lowest empty state are means over any states that are degenerate with them. Those within 0.3 eV can differ, since a flatter band nearby can outweigh that state.", "The rest of the states lies in shells that aren't named, such as most elements' outer s, or in no orbital, as between the atoms.", "These states are calculated without spin–orbit coupling, which would split Bi 6p.", "The remaining notes are on the crystal's structure and ground state.", "Without spin–orbit coupling, the gap in r²SCAN+rVV10 of a compound of Pb, Bi or Po can be far wider than the real one, as it is in PbTe and Bi₂Te₃.", "With spin–orbit coupling a gap in r²SCAN+rVV10 is usually too narrow, so it needn't be nearer the real one than the gap without."], "structure": {"cell": {"a": 8.143, "b": 10.122, "c": 10.248, "alpha": 66.32, "beta": 75.54, "gamma": 82.54}, "sites": [["N", "2i", 0.2095, 0.2253, 0.4335], ["N", "2i", 0.2822, 0.3389, 0.8356], ["H", "2i", 0.0069, 0.1466, 0.393], ["H", "2i", 0.032, 0.8396, 0.4331], ["H", "2i", 0.0327, 0.6819, 0.5922], ["H", "2i", 0.0614, 0.2295, 0.961], ["H", "2i", 0.0717, 0.4732, 0.8706], ["H", "2i", 0.2156, 0.441, 0.987], ["H", "2i", 0.2125, 0.9072, 0.0808], ["H", "2i", 0.2261, 0.3969, 0.2306], ["H", "2i", 0.2425, 0.7274, 0.9711], ["H", "2i", 0.2396, 0.1644, 0.0415], ["H", "2i", 0.2534, 0.0041, 0.4649], ["H", "2i", 0.2726, 0.8051, 0.7026], ["H", "2i", 0.2804, 0.2234, 0.2212], ["H", "2i", 0.2708, 0.5581, 0.7993], ["H", "2i", 0.4233, 0.3084, 0.2668], ["H", "2i", 0.4283, 0.0971, 0.4543], ["H", "2i", 0.4734, 0.577, 0.2475], ["H", "2i", 0.4848, 0.3074, 0.9415], ["H", "2i", 0.4785, 0.7655, 0.1957], ["C", "2i", 0.027, 0.2114, 0.4514], ["C", "2i", 0.1974, 0.2037, 0.938], ["C", "2i", 0.2052, 0.4603, 0.876], ["C", "2i", 0.2273, 0.943, 0.9635], ["C", "2i", 0.2262, 0.0896, 0.8751], ["C", "2i", 0.2435, 0.8412, 0.9011], ["C", "2i", 0.243, 0.1325, 0.7254], ["C", "2i", 0.2589, 0.8843, 0.7515], ["C", "2i", 0.2603, 0.031, 0.6628], ["C", "2i", 0.2897, 0.2928, 0.2782], ["C", "2i", 0.2921, 0.0829, 0.4993], ["C", "2i", 0.4648, 0.325, 0.8336], ["Bi", "2i", 0.2464, 0.3678, 0.5828], ["Cl", "2i", 0.0878, 0.6201, 0.2935], ["Cl", "2i", 0.4186, 0.683, 0.5144]], "relaxed_in": "r²SCAN+rVV10", "starting_structure": "a measured one from the Crystallography Open Database"}, "values": {"filled_shells": {"N 2p": {"electrons_per_atom": 3.1, "centre_eV": -4.33, "lower_mark_eV": -7.6, "upper_mark_eV": -0.6}, "H 1s": {"electrons_per_atom": 0.7, "centre_eV": -5.11, "lower_mark_eV": -9.0, "upper_mark_eV": -2.4}, "C 2p": {"electrons_per_atom": 2.9, "centre_eV": -4.67, "lower_mark_eV": -8.3, "upper_mark_eV": -1.0}, "Bi 6s": {"electrons_per_atom": 1.9, "centre_eV": -8.58, "lower_mark_eV": -11.9, "upper_mark_eV": -1.9}, "Bi 6p": {"electrons_per_atom": 1.8, "centre_eV": -2.14, "lower_mark_eV": -4.8, "upper_mark_eV": -0.3}, "Cl 3p": {"electrons_per_atom": 5.6, "centre_eV": -1.42, "lower_mark_eV": -2.9, "upper_mark_eV": -0.6}}, "shares_within_0.3_eV_of_the_valence_band_top_percent": {"Cl 3p": 38, "C 2p": 22, "N 2p": 13, "Bi 6p": 10, "Bi 6s": 9, "H 1s": 5, "the rest": 4}, "shares_within_0.3_eV_of_the_conduction_band_bottom_percent": {"C 2p": 44, "Bi 6p": 33, "Cl 3p": 10, "H 1s": 3, "N 2p": 3, "the rest": 8}, "shares_of_the_highest_filled_state_percent": {"Cl 3p": 42, "C 2p": 30, "Bi 6p": 13, "Bi 6s": 7, "H 1s": 1, "N 2p": 1, "the rest": 4}, "shares_of_the_lowest_empty_state_percent": {"C 2p": 48, "Bi 6p": 29, "Cl 3p": 8, "N 2p": 4, "H 1s": 4, "the rest": 8}}, "ground_state": {"method": "r²SCAN+rVV10", "program": "our DFT code", "energy_above_hull_meV_per_atom": 164, "magnetic_order": "none"}, "run_times": {"this_property": ["Our DFT code, r²SCAN+rVV10 single point with density of states (72 atoms, 36 k-points, 252-point k-mesh for the density of states): 4.4 min on 16 vCPUs (Intel Xeon)."]}}